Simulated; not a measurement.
{"what": "Modifying a surface, as before an etch: added HF, on α-quartz SiO₂(10-10) with 7.6 vicinal silanols per nm²", "coverage": "2 HF molecules in the cell, which is 1.5 per nm², or 2/5 for each (1×1) cell of the unreconstructed face", "series": "The coverage changes, through 1, 2, 4, 6 and 8 in the cell.", "method": "Plane-wave PAW DFT in our DFT code, with a smooth cutoff centred on 570 eV, a Γ-centred 2×2 mesh, a dipole correction, and Gaussian smearing of 0.02 eV, extrapolated to zero. Slabs and gases were relaxed in r²SCAN+rVV10. RPBE, rev-vdW-DF2 and HSE06 are single points on the r²SCAN+rVV10 structures and lattice, and of those only rev-vdW-DF2 has dispersion. The cell keeps the untreated lattice, so a modified layer can be strained. Energies have no zero-point, thermal or spin–orbit terms, and none is a barrier. Each slab's energy had a search for lower electronic states, spin-polarised ones included (a lighter one in HSE06). Each gas is the lowest of a few shapes, in each functional's own lowest spin, which needn't be the measured ground state.", "starting_surface": "H₂₀O₇₀Si₃₀, over 130.8 Å². The slab was cut from the bulk crystal, with six planes of Si. Its lowest layers are held at the bulk's places, and their cut bonds are capped with OH. Its top was annealed with the learned potential PET-MAD-S 1.6, and r²SCAN+rVV10 then chose among several forms.", "search": "Basin hopping with short anneals, on the learned potentials PET-MAD-XS and PET-MAD-S (1.6), which have no spin, tried 3,504 structures, with the added atoms on the surface, in its bonds and beneath it. The lowest structures with other added elements were also tried here, first on a learned potential. The surface's own atoms could move, but none was added or lost. A structure didn't count if a molecule had come off (but for a hydride that hydrogen bonds hold), if two like added atoms had bonded, if one lay among the held atoms, or if it stood over 6 Å above the starting top. DFT calculated 16 of them and relaxed 13, with PET-MAD-S choosing the optimiser's steps. The lowest in this cell needn't be the real surface's form, nor one that it can reach.", "known_errors": "This surface's values haven't been checked against measurements. On elemental metals, r²SCAN+rVV10 overbound 14 measured adatoms by a mean 12% of their bonds (0.41 eV), and RPBE erred by 5%. Against nine measured enthalpies of reactions among main-group gases, the bare electronic energies were off by a mean 2% (0.16 eV) in r²SCAN+rVV10, 8% in RPBE, 5% in rev-vdW-DF2 and 2% in HSE06. Against four of tungsten's fluorides, which also lack spin–orbit coupling, r²SCAN+rVV10 overbound by a mean 7% (0.9 eV). Removal energies haven't been checked against measurements, and aren't etch rates. They can jump by several eV between coverages, with how well the hole heals. Of about 1,600 whose remaining atoms another calculation also reached, a fifth were over 10% lower with the rest in its lowest known form. RPBE's removal energies can be far below the others'. In one test each on Si, TiN and HfO₂, relaxing the slabs in RPBE at its own volume raised them by 1, 5 and 19% (up to 0.65 eV), which closed under a fifth of that difference. A second search, twice as hard and from another seed, ended over 0.05 eV a cell above or below the first in 3 of 78 plain overlayers, and in 33 of 76 rebuilt layers. Those 33 differed by a median 3% of the mean reaction energy (0.04 eV), and four by over 10%. On the same structures and one k-point, VASP differed from our DFT code by a mean 0.7% in both 173 reaction energies (0.01 eV) and 100 removal energies (0.03 eV).", "lowest_structure_in_r²SCAN+rVV10": "The added atoms lie on the surface, and break none of its back bonds. Still whole: 0 of the 2 HF. Formed, and still on the surface: 2 H₂O.", "reaction_energies_eV (negative is downhill)": [{"reaction": "HF(g) → HF(surface, split or whole)", "mean_from_the_starting_surface": {"r²SCAN+rVV10": -0.84, "RPBE": -0.4, "rev-vdW-DF2": -0.69, "HSE06": -0.59}, "methods_on_its_sign": "they agree", "mean_from_1_to_2_in_the_cell": {"r²SCAN+rVV10": -0.83, "RPBE": -0.33, "rev-vdW-DF2": -0.65, "HSE06": -0.53}}], "taking_off_an_atom": {"about": "The energy to take one atom of the surface into the gas, alone or with ligands from within 5 Å. PET-MAD-S ranked up to 12 unlike atoms that have enough within that reach, mostly with only their own and the nearest others, and DFT relaxed what the easiest of those left behind. That had no further search, so each value is an upper bound on its reaction's energy in this cell. A lone atom was taken from a modified site. Bonds and moves are net changes, since a like atom can drop into the hole. Only these products were tried.", "from_this_surface": [{"leaves_as": "H₂O(g)", "its_unpaired_electrons_in_r²SCAN+rVV10": 0, "energy_eV": {"r²SCAN+rVV10": 0.65, "RPBE": 0.17, "rev-vdW-DF2": 0.56, "HSE06": 0.4}, "methods_on_the_sign": "they agree", "its_ligands": "It had 2 of its 2 ligands already.", "atoms_tried": 12, "largest_move_of_the_rest_Å": 1.47}]}, "the_modified_layer": {"about": "All in r²SCAN+rVV10, as means over each group. For the surface's own atoms, two numbers are the values before and after the modification. Bonds are judged by distance. A back bond joins two of the starting surface's atoms, other than H and terminal groups, and counts as broken once it's 25% longer or another atom has gone into it. ICOHP (more negative for a stronger covalent bond, and not a bond energy) and the bond order ICOBI come from our DFT code's own, still provisional projection, and compare only between bonds of the same elements. Bader's charges are left out where their basins are in doubt. Löwdin's depend on the projection, and show only trends.", "added_atoms": [{"atoms": "2 F, bonded to 1 Si", "height_over_those_Å": 1.35, "Bader_charge_e": -0.87, "Löwdin_charge_e": -0.47, "F–Si": {"length_Å": 1.591, "ICOHP_eV": -8.8, "ICOBI": 0.64}}, {"atoms": "2 H, bonded to 1 O", "height_over_those_Å": -0.22, "Bader_charge_e": 0.6, "Löwdin_charge_e": 0.42, "H–O": {"length_Å": 0.966, "ICOHP_eV": -9.35, "ICOBI": 0.8}}], "lowest_and_highest_added_atom_over_the_starting_top_Å": [-0.09, 1.13], "mean_distance_to_the_nearest_like_added_atom_Å": {"F": 4.86, "H": 5.4}, "the_surface's_atoms": [{"atoms": "2 O, bonded to 1 H of the added atoms", "rise_Å": 1.25, "Bader_charge_e": [-1.49, -1.2], "change_of_Löwdin_charge_e": 0.07}, {"atoms": "2 Si, bonded to 1 F of the added atoms", "rise_Å": -0.09, "Bader_charge_e": [3.35, 3.37], "change_of_Löwdin_charge_e": 0.07, "back_bonds_an_atom": {"before": 3.0, "kept": 3.0}, "kept_back_bonds": {"to": "O", "length_Å": [1.62, 1.605], "ICOHP_eV": [-8.96, -9.26], "ICOBI": [0.745, 0.783]}}], "broken_back_bonds_in_the_cell": 0, "held_by_hydrogen_bonds_alone": {"H₂O": 2}}, "levels_eV": {"about": "The edges are the highest filled and lowest empty levels on the mesh, from the vacuum over the top face. The whole slab's are often states of its untreated back, so the upper half's take only levels with a third or more of their weight above about the starting slab's middle, and can jump by 1 eV or more as a level crosses that share. They are a thin slab's, which may be surface states, and aren't the bulk's ionisation energy or electron affinity.", "edges": {"r²SCAN+rVV10": {"before": {"whole_slab": [-8.49, -2.05], "upper_half": [-8.49, -2.05]}, "after": {"whole_slab": [-8.22, -2.05], "upper_half": [-8.22, -1.54]}}, "HSE06": {"before": {"whole_slab": [-9.4, -1.85], "upper_half": [-9.4, -1.43]}, "after": {"whole_slab": [-9.22, -1.89], "upper_half": [-9.22, -1.42]}}}, "rise_of_the_vacuum_level_over_the_held_atoms'_potential": {"r²SCAN+rVV10": 0.03, "RPBE": 0.05, "rev-vdW-DF2": 0.04, "HSE06": 0.05}}, "other_structures": {"others_that_r²SCAN+rVV10_relaxed_to_within_0.01_to_0.2_eV_a_cell": 6, "some_with_other_sites_or_bonds (which needn't be the next lowest)": [{"r²SCAN+rVV10_energy_above_this_one_eV_a_cell": 0.17, "added_atoms": "1 F bonded to 1 H; 1 F bonded to 1 Si; 1 H bonded to 1 F; 1 H bonded to 1 O. Broken bonds of the surface's own: 0."}, {"r²SCAN+rVV10_energy_above_this_one_eV_a_cell": 0.4, "added_atoms": "2 F bonded to 1 Si; 2 H bonded to 1 O. Broken bonds of the surface's own: 1."}]}, "structure": {"about": "Relaxed in r²SCAN+rVV10, in Cartesian Å, and without its 65 deepest atoms.", "cell": [[11.121, 0.0, 0.0], [0.937, 11.766, 0.0], [0.0, 0.0, 29.0]], "added": ["H 2.38 8.28 12.15", "H 1.12 3.03 11.93", "F 5.64 3.69 10.94", "F 9.87 1.29 10.93"], "others": ["O 3.30 8.51 12.27", "O 0.63 3.81 12.25", "H 10.83 3.66 11.97", "H 3.80 7.75 11.94", "H 3.72 10.24 11.72", "H 1.11 5.41 11.68", "H 9.24 8.61 11.44", "O 8.38 8.43 11.04", "O 1.37 6.06 10.99", "O 3.94 10.84 10.98", "H 5.01 5.51 10.86", "H 2.47 0.74 10.84", "H 7.69 10.10 10.78", "H 0.78 7.66 10.71", "O 4.79 6.44 10.70", "O 2.21 1.67 10.66", "O 7.45 11.03 10.65", "O 9.22 3.98 10.64", "O 11.69 8.62 10.63", "H 9.14 3.03 10.59", "O 0.93 11.06 9.86", "O 6.91 1.70 9.84", "O 5.23 8.81 9.79", "O 9.54 6.40 9.79", "O 2.66 4.06 9.78", "Si 8.47 7.59 9.64", "Si 4.14 9.98 9.61", "Si 5.83 2.86 9.59", "Si 1.59 5.25 9.59", "Si 10.08 0.48 9.58", "Si 5.43 7.24 9.44", "Si 2.83 2.49 9.42", "Si 7.08 0.13 9.42", "Si 1.16 9.51 9.41", "Si 9.74 4.85 9.36", "O 7.02 6.98 9.30", "O 4.41 2.22 9.19", "O 2.74 9.30 9.14", "O 9.59 11.66 9.12", "O 11.32 4.61 9.06", "O 2.15 6.32 8.53", "O 10.65 1.55 8.52", "O 6.36 3.92 8.51", "O 4.66 11.01 8.49", "O 8.94 8.61 8.48", "O 4.71 6.87 8.04", "O 7.23 11.63 8.03", "O 2.08 2.17 8.02", "O 11.50 9.25 8.02", "O 8.92 4.52 8.02", "Si 3.32 6.36 7.41", "Si 5.85 11.06 7.40", "Si 0.69 1.64 7.40", "Si 7.53 3.99 7.39", "Si 10.12 8.69 7.39"]}, "beyond_DFT": {"method": "The RPA is exact exchange and the random-phase approximation's correlation on PBEsol's orbitals, in our DFT code, as single points without spin on the r²SCAN+rVV10 structures, and rSE adds renormalised single excitations. The slabs have one shifted k-point, or 2×2 where that needed a large correction, and 10 Å or more of vacuum, and the response a cutoff of 200 eV, with our DFT code's own corrections for the mesh and that cutoff. A 2×2 mesh moved three such energies by at most 2%, and six with large corrections by 1 to 22% (about 0.02 eV at most). 400 eV moved three on Si(100) by about 1%. These values haven't been checked against measurements.", "k_mesh": "1×1", "reaction": "HF(g) → HF(surface, split or whole)", "mean_from_the_starting_surface_eV": {"RPA": -0.7, "RPA+rSE": -0.82}}, "run_times": ["r²SCAN+rVV10 relaxation of the starting surface in our DFT code, with other functionals' single points (120 atoms): 678 s on 16 vCPUs (Intel Xeon).", "r²SCAN+rVV10 relaxations of a gas in our DFT code, with other functionals' single points, 2 runs (2 to 3 atoms): 800 to 1,851 s each on 8 vCPUs (AMD EPYC).", "relaxations with the treatment undone, on the learned potential PET-MAD-S (1.6): 28 s on 16 vCPUs (AMD EPYC 9755).", "HSE06 single points in our DFT code, from r²SCAN+rVV10's states, 2 runs (120 to 124 atoms): 42 to 51 s each on one H100.", "basin hopping on the learned potentials PET-MAD-XS and PET-MAD-S (1.6), 2 runs (124 atoms): 1,332 to 1,580 s each on 16 vCPUs (AMD EPYC, Intel Xeon).", "r²SCAN+rVV10 relaxations of a coverage's candidates in our DFT code, with other functionals' single points (124 atoms): 2,996 s on 16 vCPUs (Intel Xeon 6975P-C).", "relaxations with a learned potential, and not DFT (124 atoms): 2 s on one shared H100.", "r²SCAN+rVV10 relaxations of the surfaces that products leave behind, in our DFT code, with other functionals' single points (121 atoms): 1,768 s on 16 vCPUs (Intel Xeon Platinum 8259CL).", "the RPA on PBEsol's orbitals, in our DFT code, 2 runs (120 to 124 atoms): 51 to 59 s each on one H100.", "the RPA on PBEsol's orbitals, in our DFT code (2 atoms): 10 s on one H200."]}